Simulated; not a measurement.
{"material": "amorphous SiO₂/largely crystalline HfO₂ with an oxide layer of 75% Ti and 25% Mg", "family": "dipole layers between amorphous silica and largely crystalline hafnia", "design": {"dopant": "Mg", "codopant": "Ti", "share": 75}, "added_cations_1e14_per_cm2": {"Mg": 1.81, "Ti": 5.44}, "method": "Learned potentials made this structure. NEP89 quenched the two films, and PET-MAD relaxed them, and then, with every mass set to 25 u, melted the middle of the stack at 5000 K, held it at 3200 K for 4.5 ps, cooled it to 1400 K in 9 ps and then to 100 K, and relaxed it. r²SCAN at 500 eV (PAW, Γ point, dipole correction) then relaxed it for up to 12 steps, towards 0.12 eV/Å. Atoms tagged 0 stayed where the potentials put them, and those tagged 2 moved as one body. The undoped stacks' and crystalline oxides' values were calculated beforehand in the DFT code, with the same PAW files. A threshold shift is the vacuum step of a blank, which is the same stack with a layer of HfO₂, less this stack's.", "check_against_measurements": "This method missed its check: for six elements, differences between mean shifts were 0.32 V off, where 0.25 was allowed and predicting no change gives 0.44. That supports a large change's direction, and not its size. The other quantities are unchecked. Measured with Ti alone, in other stacks: about +0.25 V for 1 nm of its oxide (Maeng et al., Applied Physics Letters 96, 082905, 2010).", "limits": "There is no silicon channel, gate metal or fixed charge, and the layer was put at the interface by hand. The potentials have no explicit long-range electrostatics. PET-MAD's energies favour large dipoles more than r²SCAN's do, so it probably exaggerates differences between layers. The slab's free faces can set its gap. The melt's height is fixed by an assumed volume for each oxide, which the added thickness mostly repeats.", "note": "This is one small glass. Its step scatters from glass to glass by 0.6 to 1.2 V, depending on the layer, so only the mean of many is a prediction. A state's shares are as the DFT code divides it among the atoms, and another division would give other shares.", "zero_of_the_shifts": "The blank only adds HfO₂ to HfO₂, which should shift nothing, yet its vacuum step lies 0.26 ± 0.05 V from that of the stack with no layer, for an unknown cause. So the zero of these shifts is unsure by about that much, and those from the blank were mostly more negative than the measured ones. This layer's mean shift is negative from the blank and positive from the stack with no layer, so the calculation doesn't show which way it moves a threshold.", "threshold_shift_of_all_cells_V": {"mean": -0.209, "standard_error": 0.064, "cells": 125, "mean_from_the_stack_with_no_layer": 0.057}, "r2SCAN": {"vacuum_step_hafnia_less_silica_eV": -0.857, "slab_gap_eV": 2.974, "highest_filled_state_shares": {"O": 0.94, "Si": 0.0, "Hf": 0.06, "Ti": 0.01, "Mg": 0.0}, "lowest_empty_state_shares": {"O": 0.2, "Si": 0.0, "Hf": 0.01, "Ti": 0.78, "Mg": 0.01}, "threshold_shift_V": -0.373, "largest_force_left_eV_per_angstrom": 0.402, "dopants": {"Mg": {"effective_coordination_number": 4.33, "oxygen_bond_angstrom": 2.056, "share_of_its_oxygens_on_Si": 0.2, "share_of_its_oxygens_on_Hf": 0.4}, "Ti": {"effective_coordination_number": 4.15, "oxygen_bond_angstrom": 1.854, "share_of_its_oxygens_on_Si": 0.09, "share_of_its_oxygens_on_Hf": 0.68}}, "Si_O_Si_bridges": 47, "oxygens_on_one_Si": 2, "O_O_bonds": 0}, "structure_from_the_learned_potentials": {"cell_angstrom": [10.5, 10.5, 29.0], "elements": "O Si O O Si Si O O O O O Si O Si O Si O O Si O O O O Si Si O Si O Si O Si O O O Si Si O O Si O O O Si O Si O Si Si Si O O O Si Si O O O Si O O O O O O O Si O O O O O O O O O Hf Hf O O O O O O O O Hf O O O O O O O Hf O O O O O O Hf Hf O O O O Hf O Hf Hf O O O Hf Hf O O O O Hf O O O Hf O Hf O O O Hf Hf Hf O Hf O Hf O Hf Hf Hf Hf O O Hf O O Ti O Mg O O O Ti O O O Ti O O O Ti Mg O Ti O Ti", "tags": "1000001100100110001011011011110010101011100100010011000011100010000010102122111222221221122212122111122111111221111212211121222222222211112211111111111111111111111111", "positions_angstrom": [[8.431, 9.371, 9.754], [5.124, 1.172, 6.345], [5.323, 3.706, 8.683], [8.865, 1.651, 6.048], [7.66, 2.62, 6.567], [10.136, 1.412, 7.018], [8.115, 1.225, 12.316], [3.79, 0.479, 10.595], [8.237, 4.099, 6.314], [4.528, 6.225, 8.689], [10.312, 8.333, 12.284], [8.641, 9.618, 8.175], [7.549, 8.554, 5.323], [3.861, 1.108, 12.128], [3.278, 2.613, 12.021], [0.167, 6.698, 8.709], [8.772, 8.165, 7.473], [3.753, 8.69, 9.15], [2.893, 10.01, 9.622], [9.89, 0.076, 7.896], [9.9, 4.069, 10.325], [5.411, 1.234, 12.642], [0.75, 8.021, 7.913], [9.553, 7.097, 11.641], [1.041, 9.399, 12.199], [2.434, 0.303, 8.209], [7.305, 8.626, 10.664], [7.988, 7.48, 11.572], [2.453, 3.562, 11.028], [3.391, 4.477, 10.127], [5.025, 7.752, 8.733], [9.002, 6.321, 5.504], [6.374, 1.719, 10.343], [10.246, 2.674, 8.046], [9.694, 1.421, 12.034], [6.013, 2.256, 8.88], [3.079, 0.217, 13.199], [3.163, 4.462, 7.286], [10.488, 2.714, 9.632], [1.479, 4.516, 11.919], [6.592, 9.762, 11.547], [3.552, 1.296, 5.965], [1.809, 5.321, 6.983], [2.929, 5.99, 15.1], [9.44, 5.14, 6.533], [1.423, 5.681, 8.536], [2.34, 0.419, 6.599], [10.368, 4.304, 11.879], [8.935, 7.883, 5.864], [7.305, 10.165, 7.45], [1.702, 9.525, 10.687], [10.047, 2.907, 12.647], [4.047, 4.688, 8.678], [1.264, 8.144, 6.364], [5.156, 1.198, 7.983], [0.493, 4.634, 6.263], [6.21, 7.873, 9.789], [6.67, 0.882, 11.701], [9.818, 1.462, 10.407], [9.471, 5.82, 8.01], [0.996, 1.225, 6.193], [10.416, 8.448, 5.46], [9.693, 5.67, 12.425], [2.024, 6.709, 6.117], [6.22, 2.295, 5.855], [6.49, 9.203, 6.402], [7.465, 2.416, 8.171], [5.609, 8.139, 7.258], [10.244, 6.981, 10.195], [2.268, 9.375, 6.076], [1.57, 2.658, 10.001], [5.518, 10.246, 5.667], [4.473, 5.089, 23.627], [0.594, 10.339, 18.031], [6.958, 10.338, 21.859], [8.433, 3.338, 23.246], [9.342, 6.723, 19.594], [5.511, 8.608, 20.01], [3.027, 6.264, 17.599], [1.708, 3.335, 21.86], [4.475, 8.587, 23.624], [6.955, 3.339, 21.864], [9.68, 3.346, 21.659], [4.476, 1.588, 23.624], [9.287, 2.183, 15.418], [5.843, 5.089, 22.154], [4.433, 10.34, 21.667], [8.073, 3.21, 17.871], [8.362, 1.539, 19.845], [1.708, 6.834, 21.863], [2.033, 1.583, 23.674], [9.728, 1.59, 23.612], [0.367, 1.558, 20.043], [0.594, 5.085, 22.145], [3.031, 1.614, 19.938], [7.287, 8.589, 23.675], [2.032, 5.082, 23.675], [8.247, 0.05, 17.692], [4.625, 0.02, 15.293], [10.009, 7.251, 15.079], [1.659, 1.667, 18.461], [0.597, 8.584, 22.143], [4.429, 6.84, 21.668], [8.302, 8.725, 19.648], [7.423, 8.227, 16.226], [2.976, 8.683, 19.222], [6.848, 1.616, 18.505], [7.701, 6.768, 18.217], [6.832, 8.672, 18.222], [0.598, 1.584, 22.142], [7.288, 1.587, 23.674], [5.431, 3.144, 18.126], [2.226, 8.693, 16.033], [9.55, 10.325, 19.523], [4.013, 3.538, 19.626], [2.033, 8.586, 23.674], [0.044, 2.916, 17.904], [6.957, 6.838, 21.864], [1.71, 10.335, 21.857], [2.629, 4.418, 16.308], [3.642, 2.78, 15.663], [2.612, 3.432, 18.104], [9.726, 5.09, 23.62], [9.455, 3.387, 19.602], [9.728, 8.586, 23.615], [8.434, 6.836, 23.247], [4.428, 3.343, 21.669], [9.68, 6.839, 21.658], [7.286, 5.088, 23.677], [3.178, 3.334, 23.253], [8.434, 10.336, 23.244], [5.845, 1.587, 22.152], [9.684, 10.338, 21.658], [3.18, 10.334, 23.25], [10.272, 7.235, 17.756], [6.824, 4.873, 17.977], [0.334, 8.532, 19.932], [4.088, 6.817, 19.47], [3.18, 6.834, 23.253], [5.846, 8.588, 22.152], [4.239, 10.388, 19.543], [8.173, 4.936, 19.681], [5.543, 5.264, 19.615], [1.406, 8.507, 17.987], [7.734, 10.326, 14.587], [5.585, 1.5, 20.086], [8.102, 0.846, 15.88], [3.081, 5.209, 20.046], [6.247, 9.174, 14.914], [3.289, 0.681, 17.621], [0.759, 4.269, 15.767], [4.61, 8.077, 14.714], [8.884, 7.008, 16.347], [6.497, 1.636, 16.324], [5.448, 5.405, 16.43], [0.14, 5.113, 19.983], [3.279, 9.369, 14.596], [1.957, 8.611, 13.348], [8.509, 5.155, 16.351], [5.672, 10.424, 18.086], [4.349, 6.785, 16.225], [1.382, 7.187, 14.651], [5.1, 7.658, 17.716], [9.672, 3.626, 16.389], [0.25, 0.305, 12.572], [4.557, 1.443, 16.406]]}, "structure_after_r2SCAN": {"cell_angstrom": [10.5, 10.5, 29.0], "elements": "O Si O O Si Si O O O O O Si O Si O Si O O Si O O O O Si Si O Si O Si O Si O O O Si Si O O Si O O O Si O Si O Si Si Si O O O Si Si O O O Si O O O O O O O Si O O O O O O O O O Hf Hf O O O O O O O O Hf O O O O O O O Hf O O O O O O Hf Hf O O O O Hf O Hf Hf O O O Hf Hf O O O O Hf O O O Hf O Hf O O O Hf Hf Hf O Hf O Hf O Hf Hf Hf Hf O O Hf O O Ti O Mg O O O Ti O O O Ti O O O Ti Mg O Ti O Ti", "tags": "1000001100100110001011011011110010101011100100010011000011100010000010102122111222221221122212122111122111111221111212211121222222222211112211111111111111111111111111", "positions_angstrom": [[8.427, 9.383, 9.752], [5.124, 1.172, 6.345], [5.323, 3.706, 8.683], [8.865, 1.651, 6.048], [7.66, 2.62, 6.567], [10.136, 1.412, 7.018], [8.007, 1.154, 12.296], [3.806, 0.491, 10.554], [8.237, 4.099, 6.314], [4.528, 6.225, 8.689], [10.384, 8.372, 12.287], [8.641, 9.618, 8.175], [7.549, 8.554, 5.323], [3.832, 1.23, 12.016], [3.605, 2.808, 11.802], [0.167, 6.698, 8.709], [8.772, 8.165, 7.473], [3.753, 8.69, 9.15], [2.884, 10.011, 9.619], [9.89, 0.076, 7.896], [10.002, 4.179, 10.307], [5.34, 1.048, 12.693], [0.75, 8.021, 7.913], [9.596, 7.161, 11.638], [0.965, 9.596, 12.209], [2.434, 0.303, 8.209], [7.306, 8.604, 10.637], [8.028, 7.526, 11.587], [2.462, 3.6, 11.005], [3.255, 4.585, 10.051], [5.025, 7.752, 8.733], [9.002, 6.321, 5.504], [6.285, 1.759, 10.379], [10.246, 2.674, 8.046], [9.531, 1.535, 11.981], [6.013, 2.256, 8.88], [2.754, 0.705, 13.046], [3.163, 4.462, 7.286], [10.483, 2.775, 9.632], [1.488, 4.404, 12.021], [6.511, 9.73, 11.451], [3.552, 1.296, 5.965], [1.809, 5.321, 6.983], [2.734, 7.254, 15.248], [9.44, 5.14, 6.533], [1.423, 5.681, 8.536], [2.34, 0.419, 6.599], [10.366, 4.357, 11.9], [8.935, 7.883, 5.864], [7.305, 10.165, 7.45], [1.691, 9.603, 10.71], [9.825, 3.007, 12.63], [4.047, 4.688, 8.678], [1.264, 8.144, 6.364], [5.156, 1.198, 7.983], [0.493, 4.634, 6.263], [6.242, 7.815, 9.759], [6.59, 0.824, 11.661], [9.636, 1.613, 10.362], [9.471, 5.82, 8.01], [0.996, 1.225, 6.193], [10.416, 8.448, 5.46], [9.757, 5.752, 12.434], [2.024, 6.709, 6.117], [6.22, 2.295, 5.855], [6.49, 9.203, 6.402], [7.465, 2.416, 8.171], [5.609, 8.139, 7.258], [10.25, 7.034, 10.181], [2.268, 9.375, 6.076], [1.548, 2.601, 10.08], [5.518, 10.246, 5.667], [3.932, 6.715, 23.739], [-0.068, 11.996, 18.125], [6.416, 11.964, 21.971], [7.891, 4.964, 23.358], [8.866, 8.374, 19.7], [4.974, 10.248, 20.104], [2.974, 7.316, 17.722], [1.167, 4.961, 21.972], [3.934, 10.213, 23.736], [6.414, 4.965, 21.976], [9.139, 4.973, 21.771], [3.935, 3.214, 23.736], [8.707, 3.963, 15.492], [5.302, 6.715, 22.266], [3.892, 11.966, 21.779], [7.58, 4.798, 17.971], [7.791, 3.195, 19.97], [1.167, 8.461, 21.975], [1.492, 3.209, 23.786], [9.186, 3.216, 23.724], [-0.19, 3.207, 20.154], [0.053, 6.712, 22.258], [2.494, 3.156, 20.068], [6.746, 10.215, 23.787], [1.491, 6.709, 23.788], [7.64, 1.743, 17.797], [3.947, 1.317, 15.316], [9.472, 8.786, 15.15], [1.133, 3.211, 18.616], [0.056, 10.21, 22.255], [3.888, 8.466, 21.78], [7.735, 10.397, 19.748], [6.91, 9.876, 16.319], [2.432, 10.159, 19.321], [6.261, 3.265, 18.628], [7.226, 8.429, 18.37], [6.289, 10.282, 18.301], [0.057, 3.21, 22.254], [6.747, 3.213, 23.786], [4.992, 4.886, 18.377], [1.711, 9.894, 16.206], [8.939, 11.989, 19.646], [3.481, 5.174, 19.764], [1.492, 10.212, 23.786], [-0.415, 4.554, 17.972], [6.416, 8.464, 21.976], [1.169, 11.962, 21.969], [2.22, 5.785, 16.454], [3.033, 4.031, 15.871], [2.118, 4.906, 18.268], [9.185, 6.716, 23.732], [8.969, 5.006, 19.698], [9.187, 10.213, 23.727], [7.892, 8.462, 23.359], [3.887, 4.97, 21.781], [9.139, 8.465, 21.77], [6.745, 6.714, 23.789], [2.637, 4.96, 23.365], [7.893, 11.963, 23.356], [5.304, 3.214, 22.264], [9.142, 11.965, 21.77], [2.639, 11.96, 23.362], [9.791, 8.92, 17.847], [6.382, 6.488, 18.201], [-0.218, 10.177, 20.048], [3.6, 8.36, 19.6], [2.639, 8.46, 23.365], [5.305, 10.215, 22.264], [3.673, 11.929, 19.672], [7.701, 6.558, 19.824], [5.064, 6.888, 19.894], [0.843, 10.244, 18.108], [7.224, 12.056, 14.777], [5.031, 3.051, 20.19], [7.51, 2.626, 16.031], [2.522, 6.814, 20.207], [5.779, 10.778, 14.862], [2.584, 1.979, 17.78], [0.334, 6.117, 15.875], [4.331, 9.376, 14.888], [8.384, 8.674, 16.461], [5.802, 3.223, 16.438], [5.426, 6.913, 16.42], [-0.361, 6.75, 20.069], [2.806, 10.311, 14.717], [1.732, 9.152, 13.586], [8.133, 6.811, 16.598], [5.036, 12.045, 18.129], [4.116, 8.057, 16.351], [0.811, 8.092, 15.012], [4.638, 9.134, 17.846], [9.231, 5.322, 16.507], [0.085, 0.44, 12.477], [3.942, 2.615, 16.51]]}, "run_times": ["melt and quench of 2 cells with the learned potential PET-MAD, 64 runs (166 atoms): 2,293 to 5,733 s each on 4 vCPUs (AMD EPYC, Intel Xeon).", "r²SCAN relaxation, 127 runs (166 atoms): 90 to 1,188 s each on 16 vCPUs (AMD EPYC, Intel Xeon).", "HSE06 single point, 4 runs (166 atoms): 429 to 590 s each on 16 vCPUs (AMD EPYC)."]}